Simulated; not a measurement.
{"formula": "ZnBe2Se3", "space_group": "Cc", "property": "point defect", "of": {"defect": "F on Se's site", "site": ["Se", "4a", 0.1394, 0.0951, 0.3934]}, "method": {"name": "HSE06 supercell at one k-point, with the atoms held where r²SCAN left them after a search in PBEsol, and corrected for its size", "program": "VASP 6.6.1, with our DFT code for the band gap and the permittivities, and pydefect 0.10.1 for the correction", "known_error": "Twenty donors' levels were 0.13 eV from measured ones on average, but the eight deeper than 0.1 eV were 0.3 off and the worst 1.2."}, "notes": ["Only the nearest neighbours are listed, so longer bonds may be left out.", "The remaining notes are on the crystal's structure and ground state.", "The gap in r²SCAN is typically 20 to 30% too narrow, by our tests."], "caution": "Some of these results are doubtful; see the notes after them.", "values": {"host_band_gap_eV": 3.53, "stable_charges": [1, -1], "transition_levels": [{"charges": "+1/-1", "above_valence_band_eV": 2.08, "below_conduction_band_eV": 1.46}]}, "structure": {"cell": {"a": 6.517, "b": 11.322, "c": 6.505, "beta": 109.1}, "sites": [["Zn", "4a", 0, 0.0863, 0], ["Be", "4a", -0.0002, 0.4167, 0.0014], ["Be", "4a", 0.002, 0.2543, 0.502], ["Se", "4a", 0.1047, 0.4183, 0.3682], ["Se", "4a", 0.1349, 0.2621, 0.8701], ["Se", "4a", 0.1394, 0.0951, 0.3934]], "relaxed_in": "r²SCAN", "starting_structure": "a calculated one from the Alexandria database"}, "ground_state": {"method": "r²SCAN", "program": "our DFT code", "energy_above_hull_meV_per_atom": 14, "magnetic_order": "none"}, "notes_on_the_results": {"notes": ["Charges from +1 to −1 were calculated, in a supercell of 48 atoms whose images lie 9.9 Å apart. There, at one mean-value k-point, away from Γ, VASP relaxed 13 defect structures with PBEsol, and then, with r²SCAN, the best at each charge that the defect held. A relaxation stops, often at its first step in the second functional, once it is predicted to gain under 4 meV more in the first or 8 meV in the second, and that gain is counted. One that runs out of steps may have up to 50 meV left. The size correction (after Kumagai and Oba) uses a static permittivity of 8.2 to 8.3 by axis. Of three sites it is on the one that is lowest at a charge of +1, by 0.11 and 0.13 eV in PBEsol. Its other charges were started only there, and on another site its levels may differ.", "VASP then ran HSE06 on three of the defect's structures and on the perfect cell, with the atoms held. Those are the states that were stable in r²SCAN or might become so, and the hybrid hasn't tested any other charge. The valence-band top is the perfect cell's highest level, moved by r²SCAN's step from its k-point to the true top, and the gap of 3.5 eV is HSE06's by our DFT code.", "As the Fermi level rises through the gap, the defect's charge goes from +1 to −1. (+1/−1) lies 2.08 eV above the valence-band top and 1.46 eV below the conduction-band bottom. It takes more than one electron at once (negative U), and there the charge 0 lies 0.28 eV higher.", "Counting from the valence-band top, the study from r²SCAN's energies, in the same gap, has (+1/−1) at 1.97 eV.", "At a charge of +1, it has 2 Be at 1.63 Å, where Se had 2 Be at 2.23 Å and 2 Zn at 2.43 Å (of which 2 Zn are now 3.35 to 3.46 Å away), and lies 0.7 Å off the site. At a charge of −1, it has 2 Be at 1.60 Å, where Se had 2 Be at 2.23 Å and 2 Zn at 2.43 Å (of which 2 Zn are now 2.86 to 2.99 Å away), and lies 1.1 Å off the site, and 2 Zn atoms have moved 0.6 to 0.8 Å towards the defect's site.", "HSE06 often makes so wide a gap too narrow, by a few tenths of an eV or, in the widest, by over 2 eV, so levels may lie further from one edge or both than is given, and one just inside the true gap may be missed."]}, "run_times": {"this_property": ["Our DFT code, r²SCAN single point (12 atoms, 36 k-points): 9 s on 4 vCPUs (Intel Xeon 6975P-C).", "Our DFT code, HSE06 single point with band energies (12 atoms, 3×3×3 k-mesh, bands at 3 k-points): 64 s on 16 vCPUs (Intel Xeon Platinum 8488C).", "Our DFT code, r²SCAN single point with band energies (12 atoms, 100 k-points, bands at 4 k-points): 15 s on 4 vCPUs (AMD EPYC 9R14).", "Our DFT code, r²SCAN DFPT Γ-point phonons, permittivity and Born charges with their ground state (12 atoms, 36 k-points, further k-points of its own for the field's response): 31 s on 16 vCPUs (AMD EPYC).", "pydefect, finite-size charge corrections, 14 runs: 2 s each on 4 vCPUs, summing to 28 s.", "Its runs, timed or not, include those on the perfect crystal, and the semilocal search for the defect's structures."]}}